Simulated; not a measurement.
{"formula": "Tl2FeTiO6", "space_group": "R3", "property": "magnetic ground state among collinear orders", "method": {"name": "r²SCAN+U (U = 2.5 eV on Fe and 1.4 eV on Ti)", "program": "dft", "known_error": "On oxides and halides with a U in our tests, it told rightly whether a magnet has a net moment or is an antiferromagnet in 158 of 184, missed measured ordered moments by 0.3 μB on average, and gave an order to 10 of 11 that really have none. Its competing phases and elements may have used any of our builds. Put on one zero, their energies agreed within 0.13 meV per atom in nine of ten, but about one magnetic run in fifty ended in another state."}, "notes": ["The moments are spins alone, and a site's is that within a sphere whose radius is about 0.4 of its atom's shortest bond.", "A label such as Tl2 counts that element's sites, in the structure's order.", "The values with spin–orbit coupling rest on a further run, with no atom moved and the spins started along c. All the others leave it out."], "caution": "Some of these results are doubtful; see the notes after them.", "values": {"magnetic_order": "antiferromagnetic", "kind_of_order_is_decided_in_this_method": true, "net_moment_μB_per_formula_unit": 0.0, "site_moments_μB": {"Tl2": [0.11, -0.11], "Fe": [3.98, -3.98], "O1": [0.08, -0.08]}, "with_spin_orbit": {"sizes_of_spin_moments_μB": {"Fe": 3.98}}, "without_it_on_the_same_k_points": {"sizes_of_spin_moments_μB": {"Fe": 3.98}}, "list_of_orders": [{"order": "the ground state's order (spins opposed in none of the Fe–Fe pairs at 5.47 Å and all at 5.58 Å)", "energy_meV_per_magnetic_atom": -19.3}, {"order": "spins opposed in 2/3 of the Fe–Fe pairs at 5.47 Å and 1/3 at 5.58 Å", "energy_meV_per_magnetic_atom": -5.5}, {"order": "spins opposed in 2/3 of the Fe–Fe pairs at 5.47 Å and 2/3 at 5.58 Å", "energy_meV_per_magnetic_atom": -2.2}, {"order": "parallel spins", "energy_meV_per_magnetic_atom": 0}]}, "structure": {"cell": {"a": 5.471, "c": 13.814}, "sites": [["Tl", "3a", 0, 0, 0], ["Tl", "3a", 0, 0, 0.4952], ["Fe", "3a", 0, 0, 0.2341], ["Ti", "3a", 0, 0, 0.7372], ["O", "9b", 0.0669, 0.7234, 0.3079], ["O", "9b", 0.0979, 0.3358, 0.8057]], "relaxed_in": "r²SCAN+U (U = 2.5 eV on Fe and 1.4 eV on Ti)", "starting_structure": "a calculated one from the Alexandria database"}, "ground_state": {"method": "r²SCAN+U", "program": "dft", "energy_above_hull_meV_per_atom": 128}, "notes_on_the_results": {"notes": ["By their coarse meshes of k-points, the list's energies can be several meV off.", "Spins are parallel out to 5.47 Å, and opposed in all of the Fe–Fe pairs at 5.58 Å and in all at 7.82 Å. The spins form alternating (001) layers, 4.6 Å apart.", "This is the lowest state found from seven collinear starts. The list's distances and energies, per Fe, are from rougher runs with fewer k-points, on the structure relaxed from parallel spins. With the full k-points, and relaxed only where that promised a gain, this state lies 21 meV per Fe below parallel spins. Relaxing this order promised next to no gain, so its structure is the one to which the parallel start relaxed. The list leaves out the state without moments, which lies at +1997.", "The electrons with a U may settle in several states, and this is the lowest that a search found in this cell.", "The crystal comes out as a metal with its U, which suits insulators: a U favours moments, and an order of charges or orbitals that would open a gap can be missed."]}}